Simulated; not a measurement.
{"formula": "SrB6", "space_group": "Pm-3m", "property": "relaxed structure and formation energy", "method": {"name": "r²SCAN", "program": "dft", "known_error": "On alloys and other crystals with few anions or none in our tests, it missed measured formation enthalpies by 0.05 eV per atom and volumes by 1.5% on average."}, "notes": ["A learned potential took the relaxation's first steps, and DFT finished it. No distortion of lower symmetry was looked for, except any that an order of spins or orbitals brings, so the crystal may be unstable against one.", "The hull is built from a list of measured and predicted phases of these elements, in the same method. Most of those were relaxed by a learned potential and then loosely by DFT, which in a few left the potential's cell as it was.", "Our list of phases has no other structure of this formula, so none was compared."], "caution": "Some of these results are doubtful; see the notes after them.", "structure": {"cell": {"a": 4.189}, "sites": [["Sr", "1a", 0, 0, 0], ["B", "6f", 0.2035, 0.5, 0.5]], "relaxed_in": "r²SCAN", "before_relaxation": {"source": "a measured one from the Crystallography Open Database", "space_group": "Pm-3m", "cell": {"a": 4.19}, "sites": [["Sr", "1a", 0, 0, 0], ["B", "6f", 0.207, 0.5, 0.5]]}}, "values": {"formation_energy_eV_per_atom": -0.527, "energy_above_hull_meV_per_atom": 0, "cohesive_energy_eV_per_atom": 6.09, "band_gap_eV": 0.0, "states_at_fermi_level_per_eV_per_atom": 0.009, "unenhanced_sommerfeld_coefficient_mJ_per_K2_per_mol_of_atoms": 0.02, "density_g_per_cm3": 3.44, "volume_Å3_per_atom": 10.5, "magnetic_order": "none", "dimensions_of_bonding": 3, "is_polar": false, "nearest_neighbours_Å": {"B–B": 1.7, "Sr–B": 3.08}, "neighbours": {"Sr": "24 B at 3.08 Å", "B": "5 B (1 at 1.70 and 4 at 1.76 Å) and 4 Sr at 3.08 Å"}, "lowest_mixture_of_other_formulas": [{"formula": "SrB4", "space_group": "P4/mbm", "share_of_atoms": 0.714, "formation_energy_eV_per_atom": -0.383, "structure_is_by_analogy": true}, {"formula": "B", "share_of_atoms": 0.286}], "energy_above_that_mixture_meV_per_atom": -254}, "measured": ["Measured at an unlisted temperature: a = 4.190 Å (Wyckoff, The Structure of Crystals, supplement to the second edition, 1935; COD 5910016). Cells that old were often given in kX units, and so may be 0.2% too short. The relaxed volume is 0.1% smaller. In the measured cell, the relaxed fractional coordinates put every atom within 0.02 Å of its measured place.", "The measured band gap is 1.15 ± 0.1 eV, at 20 to 30 K, by angle-resolved photoemission, on a single crystal, taken here to be of the form with space group Pm-3m (Denlinger et al., arXiv:cond-mat/0107429, 2001).", "The measured hardness is 28.6 GPa, a Vickers hardness, under 0.29 N (quoted by Akopov, thesis, 2018).", "A measured gap includes the effects of vibrations and of spin–orbit coupling, which usually narrow it, and an optical one is lower again by the exciton's binding. Where the gap is indirect, a value that isn't said to be direct or indirect may be the lowest direct gap.", "Measured: band gap 1.0 eV (cubic hexaboride (CaB6 type), 20 K, ARPES).", "Measured: density 3.39 g/cm³ (288 K).", "Measured: density 3.42 g/cm³ (X-ray density).", "Measured: formation enthalpy -50.4 kcal/mol, or -0.312 eV/atom (298 K).", "Measured: formation enthalpy -50.4 kcal/mol (298 K)."], "notes_on_the_results": {"notes": ["The states at the Fermi level are averaged over about 0.1 eV. The mesh of k-points doesn't resolve so few, so they and the Sommerfeld coefficient are only rough.", "The formation energy is relative to fcc Sr (ferromagnetic in r²SCAN, unlike the real metal; the moments lower it by about 8 meV per atom) and α-rhombohedral B.", "The relaxed crystal is itself among the listed phases, one from the Materials Project, and the Materials Project or the COD lists a sample in its space group.", "No moments survive from a start with parallel spins.", "Any gap is under 0.05 eV, as the valence and conduction bands touch or nearly do. They are at most 0.02 eV apart.", "Its bands, in r²SCAN, touch or overlap only slightly, and that functional can close a real gap."]}, "run_times": {"relaxation_and_ground_state": ["The learned potential PET-MAD, first guess at the structure, which DFT may not use (7 atoms): 11 s on 4 vCPUs (Intel Xeon).", "r²SCAN single point, 4 runs (7 atoms): from 1 s (256 k-points, light settings) to 3 s (256 k-points, spin-polarised, light settings) on 4 vCPUs (AMD EPYC), summing to 8 s.", "r²SCAN relaxation (7 atoms, 500 k-points, 4 steps): 3 s on 4 vCPUs (AMD EPYC).", "r²SCAN single point with band energies, 4 runs (7 atoms, 500 k-points): from 1 s (bands at 10 k-points) to 4 s (bands at 339 k-points) on 4 vCPUs (AMD EPYC), summing to 10 s.", "Together these used 2.1 vCPU-minutes."]}}